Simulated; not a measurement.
{"formula": "Y2SiO5", "space_group": "P2_1/c", "property": "large polarons", "method": {"name": "r²SCAN, by Fröhlich's model and Feynman's solution of it, from the band masses, the Born charges and the vibrations at Γ", "program": "dft", "known_error": "In our tests on six simple semiconductors and halides, the electrons' coupling lay within 20% of the value that follows from measurements in five (listed by Devreese, arXiv:cond-mat/0004497) and was half of it in CuCl (whose measured phonon we took from memory), and holes, edges of d or f bands and compounds of Pb, Bi or Po weren't tested."}, "notes": ["Masses are in electron masses, at the polar phonons' energy from each band edge, and α is the Fröhlich coupling. The model leaves out short-range forces, which can trap a carrier whatever its α.", "Here k is in the reciprocal vectors of the cell that is given.", "The remaining notes are on the crystal's structure and ground state.", "The gap in r²SCAN is typically 20 to 30% too narrow, by our tests."], "caution": "The crystal's structure or ground state is in some doubt; see the notes after the results.", "values": {"electron_frohlich_coupling": 3.73, "electron_polaron_binding_meV": 260, "electron_polaron_mass_m_e": 4.5, "hole_frohlich_coupling": 6.65, "hole_polaron_binding_meV": null, "hole_polaron_mass_m_e": null, "mean_longitudinal_polar_phonon_meV": 66}, "structure": {"cell": {"a": 9.051, "b": 6.872, "c": 6.689, "beta": 106.13}, "sites": [["Y", "4e", 0.0268, 0.1253, 0.2325], ["Y", "4e", 0.3763, 0.1394, 0.0621], ["Si", "4e", 0.2995, 0.5884, 0.0277], ["O", "4e", 0.1153, 0.6352, 0.9922], ["O", "4e", 0.1139, 0.119, 0.94], ["O", "4e", 0.292, 0.0713, 0.3404], ["O", "4e", 0.3747, 0.0487, 0.728], ["O", "4e", 0.3961, 0.7188, 0.5216]], "relaxed_in": "r²SCAN", "starting_structure": "a calculated one from the Open Quantum Materials Database"}, "ground_state": {"method": "r²SCAN", "program": "dft", "energy_above_hull_meV_per_atom": 12, "magnetic_order": "none"}, "notes_on_the_results": {"notes": ["ε∞ is 3.51 and ε₀ is 13.1, and 1/ε∞ − 1/ε₀, as a mean over directions, is 0.209. The longitudinal polar modes that screen most lie between 37 and 129 meV. One mean stands for them only roughly.", "Electrons, at Γ: the conductivity mass is 1.9, and α uses ⟨√m⟩² = 1.5. Summed over the polar modes, α is 3.73, and with a mean phonon of 66 meV the length √(ħ/2mω) is 6.3 Å. The polaron is bound by 260 meV, and its mass is 4.5.", "Holes, at a point near k = (0, 0.47, 0): the conductivity mass is 3.9, and α uses ⟨√m⟩² = 4.7, over 2 bands. Summed over the polar modes, α is 6.65, and with a mean phonon of 66 meV the length √(ħ/2mω) is 3.5 Å. The polaron is bound by 504 meV, and its mass is 83. With the band's anisotropy, the coupling adds to the polaron's mass, to first order, as α = 8.67 would in a round band. The bands' mixing, which is left out, would make the polaron heavier. By direction and band, the masses run from about 1.1 to 36 or more, so one mass stands for them only roughly. The polaron's binding and mass count as no value, since so strongly coupled a carrier may well trap itself and hop, which a large polaron's model doesn't describe. Many carriers would lie further from the edge than the band was followed, so the conductivity mass and the polaron's mass are rough.", "Each band within 0.12 eV of an edge is calculated out to 0.4 Å⁻¹ from it, and interpolated smoothly between the calculated directions. The conductivity mass is from the carriers' mean squared speed in those bands, by Boltzmann's weights. Their kT is set to two fifths of the phonons' energy, so that a parabolic band's current would be carried at that energy.", "For the coupling and the range of masses, a band is taken as a parabola in each direction, which understates α and the polaron's mass where it flattens further out. Where it doesn't reach the phonons' energy, the parabola is fitted where it comes nearest to that, and is rough. In the coupling, a split-off band counts by its Boltzmann factor at 300 K, or is left out if it's over 0.04 eV away and flat in some direction. A polaron's mass is the conductivity mass times the factor that Feynman's whole solution gives for the ellipsoid that best fits its band.", "The remaining notes are on the crystal's structure and ground state.", "The crystal lies 12 meV per atom above another structure of this formula, a measured one (COD 1542007) in space group C2/c."]}, "run_times": {"this_property": ["r²SCAN DFPT Γ-point phonons, permittivity and Born charges with their ground state (32 atoms, 24 k-points, further k-points of its own for the field's response): 72 s on 16 vCPUs (AMD EPYC).", "r²SCAN single point with band energies, 2 runs (32 atoms, 24 k-points): 19 s (bands at 105 k-points) and 29 s (bands at 197 k-points) on 16 vCPUs (AMD EPYC).", "r²SCAN single point with band energies (32 atoms, 24 k-points, bands at 1 k-point): 17 s on 4 vCPUs (AMD EPYC).", "Together these used 33 vCPU-minutes."]}}